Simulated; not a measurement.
{"fragment": "CCCCC", "formula": "C5", "face": "NiSi(111)", "about": "Part of a survey of atoms and small clusters of C, B, Si and P, some with N or O, which a precursor or co-reactant might leave in the thermal atomic layer deposition of NiSi on itself. The slab was cut from the crystal at rev-vdW-DF2's lattice (a = 5.156, b = 3.364, c = 5.600 Å), and is 8.2 Å thick, with its lowest 57% of atoms held and Ni and Si outermost. In rev-vdW-DF2 it had the lowest surface energy, by only 1 to 3%, of 39 endings of 9 low-index faces that aren't polar, each in its smallest cell, at chemical potentials midway between those of the film's equilibria with its two neighbouring solids. In rev-vdW-DF2's tests of this slab with Cl, CO and an adatom, a finer k-mesh than the energies' moved an energy of adsorption by up to 0.01 eV (0.8%), a wider cell (where the site was the same) by 0.009 eV (0.7%), and more held layers by 0.03 eV (2.3%), where the percentages are of those energies' mean size.", "method": "Plane-wave PAW DFT. rev-vdW-DF2 made the structures and vibrations, from starts that learned potentials proposed, and r²SCAN+rVV10, optB88-vdW and RPBE are single points on those structures. optB88-vdW is close kin to rev-vdW-DF2, so their agreement shows little, and RPBE has no dispersion, so it binds large fragments too weakly. A star marks what is adsorbed. Each fragment is alone in its cell on a clean face, where a film that grows is crowded and rough. Energies are electronic, with no zero-point energy unless they say so. The slab is Ni42Si48, with its lowest 51 atoms held, in a cell of 1.16 nm² by 22.5 Å, with a dipole correction. Its k-mesh is 2×2 shifted for structures and 3×3 shifted for energies, which are extrapolated from a Gaussian smearing of 0.2 eV. Each energy had a search for lower electronic states. rev-vdW-DF2's also tested for a magnet, and the other methods have spin only where it found one. Free molecules and solids were relaxed in rev-vdW-DF2 too, in cells and meshes of their own, and each method has one cutoff for them and the slab. Atoms count as bonded within 1.22 times the sum of their covalent radii plus 0.1 Å, and hollows of different stacking aren't told apart. Wavenumbers are with the slab held still, so by the reduced mass the stretch of a bond to one of its atoms is too low, by up to about half where that atom is much the lighter.", "search": "The learned potential PET-MAD relaxed 112 starts, which were made by docking it at random sites. It then tried 96 changes to the lowest. Another learned potential relaxed 144 more starts. DFT relaxed 5 of the proposed structures.", "known_errors": ["Against 9 binding energies of H, O and small molecules on Ru, Rh and Ir, derived from measurements, the mean absolute error was 0.33 eV (29% of the mean size) in rev-vdW-DF2, 0.49 (43%) in r²SCAN+rVV10, 0.33 (29%) in optB88-vdW and 0.29 (25%) in RPBE. In rev-vdW-DF2, all of them were too strong. RPBE's error is mostly that of NH₃ and two alkanes, which it binds too weakly or not at all. In rev-vdW-DF2, 7 differences between them of over 0.2 eV (0.61 on average) were 25% off, and 100% had the right sign. So rev-vdW-DF2 missed our pass mark (0.2 eV and 25%, with differences under 50% off and 85% right in sign). Trends between faces are barely tested. No measured case had a halogen, a precursor or a large ligand, or was on Mo or a compound.", "No measured case had B, Si, P, a bare cluster or a C–C scission, and the error in an energy of formation grows with each atom.", "A random 75 early fragments were searched again, about three times as hard and from another seed. In rev-vdW-DF2 that found a state over 0.1 eV lower (3% of a mean formation energy) in 6 of them, by at most 0.8 eV. The larger ones among them had had about 50 to 65 starts on PET-MAD, where later ones have 112."], "first_starts_that_became_something_else_on_PET-MAD": {"ring-C5*": 1, "cyclo[C(CC)CC]*": 1}, "formation_energy_eV": {"reaction": "5 CH4(g) → CCCCC* + 10 H2(g)", "rev-vdW-DF2": 9.45, "r²SCAN+rVV10": 10.19, "optB88-vdW": 9.34, "RPBE": 10.86, "range": "1.52 eV, 15% of their mean size (0.85 eV without RPBE)", "signs": "agree"}, "formation_energy_per_atom_eV": {"rev-vdW-DF2": 1.89, "r²SCAN+rVV10": 2.04, "optB88-vdW": 1.87, "RPBE": 2.17}, "in_rev-vdW-DF2": {"bonded": "C to 1 Ni and 2 Si (×3); C to 1 Ni and 1 Si (×2)", "bonds_to_the_slab_Å": {"C1–Si(s)": [1.89, 1.99], "C1–Ni(s)": [2.03], "C2–Si(s)": [1.9, 2.43], "C2–Ni(s)": [2.15], "C3–Si(s)": [1.94], "C3–Ni(s)": [2.05], "C4–Si(s)": [1.95], "C4–Ni(s)": [2.1], "C5–Si(s)": [1.89, 1.94], "C5–Ni(s)": [2.25]}, "own_bonds_Å": {"C1–C2": 1.46, "C2–C3": 1.48, "C3–C4": 1.43, "C4–C5": 1.44}, "bader_charge_e": -4.72, "bader_charges_e": {"C1": -1.33, "C2": -0.73, "C3": -0.67, "C4": -0.64, "C5": -1.35}, "work_function_eV": {"clean": 4.92, "with_it": 4.86}, "d_band_centre_of_the_bonded_atoms_when_clean_eV": -2.04, "largest_move_of_a_slab_atom_Å": 1.52, "wavenumbers_cm-1": "311 327 375 443 465 509 514 566 634 664 766 982 1096 1135 1264", "poses_and_their_eV_above_it_on_the_structures_mesh": [["C to 1 Ni and 2 Si; C to 1 Ni and 1 Si (×3)", -0.01], ["C to 1 Ni and 2 Si (×3); C to 1 Ni and 1 Si (×2)", 0.0], ["C to 1 Ni and 2 Si; C to 1 Ni and 1 Si (×2); C to 1 Ni; C to 2 Ni and 1 Si", 0.04], ["C to 2 Si; C to 1 Ni and 1 Si", 0.39], ["C to 1 Ni and 1 Si (×2); C to 1 Ni; C to 1 Si; C to 2 Si", 0.42]], "structure_Å": "C1 0.00 0.00 0.46; C2 1.29 0.68 0.36; C3 2.35 -0.33 0.56; C4 3.77 -0.26 0.43; C5 4.60 -1.43 0.48; Ni(s) 0.53 -0.10 -1.50; Si(s) -1.61 0.60 -0.34; Si(s) 0.99 -1.72 0.55; Si(s) 1.61 2.54 0.24; Ni(s) 2.91 -1.53 -1.00; Si(s) 4.66 1.26 -0.41; Si(s) 3.99 -3.22 0.48; Si(s) 6.42 -1.45 -0.20"}, "doubts": ["Some of these results are doubtful; see the notes after them."], "notes_on_the_results": {"doubts": ["It moves distant atoms of the slab by up to 0.54 Å, so its energy may include a change of the face itself."]}, "run_times": ["a search for a fragment's poses with the learned potential PET-MAD (95 atoms): 795 s on 16 vCPUs (Intel Xeon).", "relaxations with a learned potential, and not DFT (95 atoms): 15 s on one shared H100.", "rev-vdW-DF2 relaxation of a slab, 6 runs (90 to 95 atoms): 40 to 282 s each on 16 vCPUs (AMD EPYC, Intel Xeon).", "rev-vdW-DF2 single point on a slab, with a search for lower electronic states, 4 runs (90 to 95 atoms): 17 to 466 s each on 16 vCPUs (AMD EPYC, Intel Xeon).", "r²SCAN+rVV10 single point on a slab, with a search for lower electronic states, 2 runs (90 to 95 atoms): 106 to 162 s each on 16 vCPUs (AMD EPYC).", "optB88-vdW single point on a slab, with a search for lower electronic states, 2 runs (90 to 95 atoms): 37 to 60 s each on 16 vCPUs (AMD EPYC).", "RPBE single point on a slab, with a search for lower electronic states, 2 runs (90 to 95 atoms): 27 to 53 s each on 16 vCPUs (AMD EPYC, Intel Xeon).", "rev-vdW-DF2 force constants of an adsorbate by finite differences in the DFT code (95 atoms): 930 s on 16 vCPUs (Intel Xeon)."]}